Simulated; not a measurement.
{"formula": "Sr3Cu2Zn2As4", "space_group": "P-3m1", "property": "surface energy and work function", "of": {"face": "(1 0 -1 1)", "termination": "Sr (out of SrAs), with Cu at 0.71 Å, As (out of SrAs) at 1.64 Å and As at 1.90 Å beneath it as cut"}, "method": {"name": "r²SCAN on a slab", "program": "dft", "known_error": "In our r²SCAN tests, work functions were 0.2 eV too low on average and up to 0.7 (37 faces of 16 crystals), and five elements' mean surface energies within 21% of measurement; compounds' are untested."}, "notes": ["The surface stress is rough: in our test on one face of a metal, it went from 0.8 to 1.9 N/m with the mesh and the thickness.", "The cut isn't flat, but goes round some atoms.", "The cut breaks 11.6 Sr–As (3.14 to 3.25 Å), 2.9 Cu–As (2.45 Å) and 2.9 Zn–As (2.55 Å) bonds per nm², besides 1.5 Zn–Zn (3.08 Å) contacts, for the two new faces together.", "The slab is bare and stoichiometric. A learned potential (PET-OMat) chose its cut and starting positions, from which r²SCAN relaxed it. A reconstruction may have been missed, and no other thickness was tried."], "caution": "The crystal's structure or ground state is in some doubt; see the notes after the results.", "structure": {"cell": {"a": 4.236, "c": 15.816}, "sites": [["Sr", "1a", 0, 0, 0], ["Sr", "2c", 0, 0, 0.271], ["Cu", "2d", "1/3", "2/3", 0.1364], ["Zn", "2d", "1/3", "2/3", 0.5593], ["As", "2d", "1/3", "2/3", 0.3957], ["As", "2d", "1/3", "2/3", 0.8645]], "relaxed_in": "r²SCAN", "starting_structure": "a calculated one from the Open Quantum Materials Database", "slab": {"atoms": 33, "thickness_A": 10.7, "surface_cell": {"a": 4.24, "b": 16.37, "gamma": 82.6}}}, "values": {"surface_energy_J_per_m2": 0.91, "work_function_eV": 2.47, "tensile_surface_stress_averaged_over_directions_N_per_m": -0.3, "outer_atoms_move_out_from_slab_middle_A": {"Sr": -0.26}}, "ground_state": {"method": "r²SCAN", "program": "dft", "energy_above_hull_meV_per_atom": 0, "magnetic_order": "none"}, "notes_on_the_results": {"notes": ["The remaining notes are on the crystal's structure and ground state.", "The ground state's bands, in r²SCAN, touch or overlap only slightly, and that functional can close a real gap."]}, "run_times": {"this_property": ["The learned potential PET-OMat, first guess at the structure, which DFT may not use (11 atoms): 11 s on 4 vCPUs (AMD EPYC).", "The learned potential PET-OMat, screening and relaxations of candidate slabs, 3 runs (at most 112 atoms): from 58 s (1 face) to 4.4 min (13 faces) on 16 vCPUs, summing to 6.4 min.", "r²SCAN relaxation in a fixed cell, 3 runs (cell with vacuum): from 9 s (11 atoms, 81 k-points, 4 steps) to 8.8 min (66 atoms, 15 k-points, 5 steps) on 16 vCPUs, summing to 10 min.", "r²SCAN single point (11 atoms, 169 k-points, cell with vacuum): 18 s on 4 vCPUs (Intel Xeon).", "r²SCAN single point, 5 runs: from 9 s (11 atoms, 845 k-points) to 2.6 min (66 atoms, 28 k-points, cell with vacuum) on 16 vCPUs (AMD EPYC), summing to 6.2 min.", "r²SCAN single point with band energies (11 atoms, 169 k-points, bands at 16 k-points, cell with vacuum): 24 s on 4 vCPUs (Intel Xeon).", "r²SCAN single point with band energies (66 atoms, 28 k-points, bands at 17 k-points, cell with vacuum): 5.1 min on 16 vCPUs (Intel Xeon).", "Together these used 7.5 vCPU-hours.", "These runs were for 3 cuts of its faces together."]}}